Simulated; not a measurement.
{"formula": "MgTi2O5", "space_group": "C2/c", "property": "orbital make-up of the electronic states", "method": {"name": "r²SCAN, with Löwdin's projections of the states", "program": "our DFT code", "known_error": "In our tests on 61 crystals, our DFT code and VASP agreed within 0.05 eV on a centre and 1 point on a share nine times in ten, but another choice of orbitals often changes a share by 10 to 60% of itself, and typically moves a centre by 0.1 eV, or by 0.3 for an early metal's d and 0.7 for a metal's p."}, "notes": ["Our DFT code projects the states on free atoms' orbitals, made orthogonal by Löwdin's method, and our own script averages over energy, so counts and shares are approximate.", "A shell's centre is the mean energy of the middle 80% of its filled states, over all its element's atoms, and its marks are the means around their 10% and 90% points. Its count includes its share of the bonds, so a formally empty shell has one too.", "What a shell has below the lowest energy that is counted, as in the 2s bands of N, O and F, is left out, so its count can be short.", "Energies are from the valence-band top, and states are counted down to −12 eV. A shell may have gaps between its marks, so its centre is a mean and needn't be a level. Weight in a distant band can pull a mark far out, and the centre too.", "The shares of the highest filled and the lowest empty state are means over any states that are degenerate with them. Those within 0.3 eV can differ, since a flatter band nearby can outweigh that state.", "The rest of the states lies in shells that aren't named, such as most elements' outer s, or in no orbital, as between the atoms. Most metals' empty p shells aren't projected on, so their neighbours' counts and shares take in part of that weight.", "The remaining notes are on the crystal's structure and ground state.", "In a wide-gap oxide of Ti, V, Nb, Ta, Mo or W, the gap in r²SCAN is typically 0 to 15% below the measured edge of absorption, by our tests."], "values": {"filled_shells": {"Ti 3d": {"electrons_per_atom": 1.9, "centre_eV": -3.13, "lower_mark_eV": -4.4, "upper_mark_eV": -1.3}, "O 2p": {"electrons_per_atom": 5.0, "centre_eV": -2.27, "lower_mark_eV": -4.2, "upper_mark_eV": -0.5}}, "shares_within_0.3_eV_of_the_valence_band_top_percent": {"O 2p": 96, "Ti 3d": 3, "the rest": 2}, "shares_within_0.3_eV_of_the_conduction_band_bottom_percent": {"Ti 3d": 90, "O 2p": 8, "the rest": 2}, "shares_of_the_highest_filled_state_percent": {"O 2p": 97, "Ti 3d": 2, "the rest": 1}, "shares_of_the_lowest_empty_state_percent": {"Ti 3d": 89, "O 2p": 8, "the rest": 3}}, "structure": {"cell": {"a": 10.004, "b": 5.124, "c": 7, "beta": 110.33}, "sites": [["Mg", "4a", 0, 0, 0], ["Ti", "8f", 0.1343, 0.4843, 0.2216], ["O", "4e", 0, 0.2171, 0.25], ["O", "8f", 0.0864, 0.3518, 0.9458], ["O", "8f", 0.1942, 0.173, 0.6638]], "relaxed_in": "r²SCAN", "starting_structure": "a calculated one from the Open Quantum Materials Database"}, "ground_state": {"method": "r²SCAN", "program": "our DFT code", "energy_above_hull_meV_per_atom": 23, "magnetic_order": "none"}, "notes_on_the_results": {"notes": ["The remaining notes are on the crystal's structure and ground state.", "The crystal lies 23 meV per atom above another structure of this formula, one from the Materials Project in space group Cmcm."]}, "run_times": {"this_property": ["Our DFT code, r²SCAN single point with density of states (16 atoms, 144 k-points, 1,521-point k-mesh for the density of states): 29 s on 16 vCPUs (AMD EPYC)."]}}